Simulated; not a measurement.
{"capacitor": "A film of polar (Pca2₁) Hf₀.₅Zr₀.₅O₂ (111), 6 cation planes thick, at the polar bulk's lattice, between Ru(0001) electrodes, with Sn in place of all the outermost cations at the top face", "model": "It's a periodic stack at 0 K, which starts as one domain with abrupt, coherent interfaces, though the search may move their outermost anions. One slab of the electrode joins the film's top to the next image's bottom, which shorts the capacitor. The cell's area is 45.3 Å², each plane has 4 of the film's cations, and the electrodes are strained onto it. The alloy is one ordered arrangement, with the same composition in every layer, so its gap can differ from a random alloy's. Unless a change is named, the film starts stoichiometric, with each face ending in a whole plane of O, one for each outermost cation. Its polar axis is at about 55° to its normal. Polarisation is counted from the cubic fluorite's, with every O kept between its two planes of cations.", "method": "Plane-wave PAW DFT in VASP 6.6.1 at 520 eV, with 4 irreducible k-points, Gaussian smearing of 0.15 eV and no spin. For each face the learned potential PET-MAD proposed structures, from a basin-hopping search of the registry and the outermost atoms' places, at one orientation of the electrode. Where it found several low ones, they were ranked by three DFT steps each, in a film of 4 cation planes whose middle was held as in the bulk. The whole stack's atoms and its third cell vector were then relaxed in r²SCAN+rVV10, with PET-MAD proposing the steps. Every other method is a single point on that structure. A barrier is the distance from the Fermi level to the film's band edge, extrapolated to its outermost cations along the straight line of the electrostatic potential at its middle's atoms, whose slope is the field. In a polar (001) fluorite that line is fitted with a tail from each face, which falls to 31% a plane, so its field is the one that the middle would have without the faces' distortions. r²SCAN+rVV10's edges are those of a crystal that repeats the film's middle, on a Γ-centred mesh and without spin–orbit coupling. Each other method's edges are those, moved by its difference from r²SCAN+rVV10 in the bulk. r²SCAN+rVV10, PBEsol, LDA and RPBE, whose gaps are too small, are each self-consistent in the whole stack. The values with HSE06's edges keep r²SCAN+rVV10's potential and Fermi level in the stack. The polarisation is the Berry phase of the crystal that repeats the middle, and the displacement field adds the electrons' response to the film's field, by PBEsol's optical permittivity. A layer's offset is null where it lacks a fifth or more of the bulk's anions. A contact is a pair within 1.2 times the sum of its covalent radii, and isn't a bond where anions lie between two metals.", "known_errors": "These ideal interfaces miss our marks against measured ones, which are rough, oxidised and full of defects. Our 52 barriers with HSE06's edges are a mean of 0.6 eV (28%) off, counting three that we couldn't calculate as wholly wrong, and their changes between electrodes 0.47 eV (94%), with 71% of signs right. In GaN the Fermi level always came out too near the valence band, by up to 1.2 eV. In our own tests, HSE06 in the whole stack differed from its edges alone by a mean of 0.15 eV, and by up to 0.7 (25%). An electrode twice as thick moved two stacks' barriers by up to 0.07 eV (3%), and Quantum ESPRESSO matched VASP's PBEsol barriers to a mean of 0.01 eV (under 1%). The barriers' changes on switching also miss our mark. Eight are a mean of 0.7 eV (130%) from measured ones, which is worse than guessing no change. SrRuO₃'s screening length on BaTiO₃ is 2.1 and 3.4 times two measured ones. An electrode twice as thick moved two stacks' changes by 0.05 eV (14 and 10%). The four built-in voltages that we checked against measurements were a mean of 1.3 V (about 190%) off, and two had the wrong sign. These energies have no measured values to be checked against. Faces of nearly the same energy can have very different barriers, and the search can miss a lower one. Between HfO₂, Hf₀.₅Zr₀.₅O₂ and ZrO₂ on one electrode, beyond the usual shift between those films, 30% of the barriers differed by over 0.25 eV (14% of their mean), and the worst by 2.5 eV, which can reverse the change on switching. So such a difference may come from the face that was found, and not from the film or electrode.", "the_film's_bulk": {"lattice": "stress-free", "atoms_in_its_cell": 12, "that_cell's_r²SCAN+rVV10_edges_A": [5.245, 5.035, 5.057], "angles_deg": [90.0, 90.0, 90.0], "gaps_eV": {"r²SCAN+rVV10": 4.59, "PBEsol": 4.03, "LDA": 3.97, "RPBE": 4.14, "TASK": 5.33, "HSE06": 5.75}, "the_polar_phase's_r²SCAN+rVV10_polarisation_across_the_film_uC_per_cm2": 31.9, "its_PBEsol_optical_permittivity": 5.31}, "the_electrodes": {"crystal": "hcp Ru", "face": "Ru(0001)", "r²SCAN+rVV10_bulk_a_b_c_A": [2.699, 2.699, 4.255], "principal_strains_to_fit_the_film_percent": [2.6, -0.1], "atomic_planes": 6, "atoms_in_its_first_plane": {"Ru": 7}}, "on_switching": {"about": "Each polarity has its own lowest interfaces, so these include any change in their bonding or registry, which a real electrode may not follow. The effective screening length is ε₀ times the barrier's change over the displacement field's, and is negative where that bonding outweighs the imperfect screening.", "the_bottom_electrode": {"electron_barrier_with_the_polarisation_pointing_away_less_towards_it_eV": {"the_methods_agree_in_sign": "yes"}}, "the_top_electrode": {"electron_barrier_with_the_polarisation_pointing_away_less_towards_it_eV": {"the_methods_agree_in_sign": "yes", "PBEsol_on_a_finer_k-mesh": 0.29}}, "built-in_voltage_as_the_top's_electron_barrier_less_the_bottom's_interpolated_to_no_displacement_field_V": {"the_methods_agree_in_sign": "yes"}, "mean_of_the_two_electron_barriers_upwards_less_downwards_eV": {"r²SCAN+rVV10": -0.32, "PBEsol": -0.26, "LDA": -0.26, "RPBE": -0.27, "the_methods_agree_in_sign": "yes"}, "energy_polarised_upwards_less_downwards_J_per_m2": {"r²SCAN+rVV10": -0.37, "PBEsol": -0.39, "LDA": -0.43, "RPBE": -0.24, "the_methods_agree_in_sign": "yes", "PBEsol_on_a_finer_k-mesh": -0.39}, "r²SCAN+rVV10_voltage_on_the_top_electrode_that_would_make_both_equally_stable_to_first_order_V": 0.61}, "what_the_change_does": {"about": "These are against the same capacitor with no change. The changed face was searched afresh, so they include any change in its reconstruction or registry, which can outweigh a small change's own effect.", "without_the_change": "It stays polar, with 109% of the bulk's polarisation across its middle.", "polarised_upwards": {"outcome": "It stays polar, with 113% of the bulk's polarisation across its middle.", "shift_of_the_top's_electron_barrier_eV": {"r²SCAN+rVV10": 0.1, "PBEsol": 0.16, "LDA": 0.18, "RPBE": 0.15, "the_methods_agree_in_sign": "yes"}}, "polarised_downwards": {"outcome": "It stays polar, with 77% of the bulk's polarisation across its middle, though at a face it became distorted.", "shift_of_the_top's_electron_barrier_eV": {"the_methods_agree_in_sign": "yes"}}}, "polarised_upwards": {"outcome": "It stays polar, with 113% of the bulk's polarisation across its middle.", "between_the_outermost_cation_planes_A": 14.73, "barriers_at_the_bottom_and_top_eV": {"HSE06's edges on r²SCAN+rVV10's line-up": {"for_electrons": [2.26, 2.55], "for_holes": [3.52, 3.23]}, "r²SCAN+rVV10": {"for_electrons": [1.84, 2.13], "for_holes": [2.78, 2.49]}, "PBEsol": {"for_electrons": [1.58, 1.9], "for_holes": [2.47, 2.15]}, "LDA": {"for_electrons": [1.52, 1.87], "for_holes": [2.47, 2.13]}, "RPBE": {"for_electrons": [1.65, 1.96], "for_holes": [2.51, 2.21]}, "PBEsol_on_a_finer_k-mesh": {"for_electrons": [1.58, 1.89], "for_holes": [2.47, 2.16]}}, "upward_field_in_the_film_MV_per_cm": {"r²SCAN+rVV10": 2.0, "PBEsol": 2.2, "LDA": 2.3, "RPBE": 2.1}, "r²SCAN+rVV10_in_the_middle": {"upward_polarisation_of_its_structure_at_no_field_uC_per_cm2": 36.1, "upward_displacement_field_uC_per_cm2": 37.1, "strain_across_the_film_percent": -0.1}, "r²SCAN+rVV10_cation_planes_from_the_bottom": {"height_A": [0.0, 2.96, 5.91, 8.86, 11.81, 14.73], "cations'_offset_above_their_layer's_anions_A": [0.16, 0.19, 0.18, 0.18, 0.19, 0.08], "that_offset_in_the_bulk_A": [0.17, 0.17, 0.17, 0.17, 0.17, 0.17], "states_at_the_Fermi_level_per_eV_and_cation": [0.083, 0.0048, 0.00023, 0.00036, 0.0069, 0.078], "cations'_mean_Bader_charge_e": [2.57, 2.67, 2.67, 2.67, 2.67, 2.01]}, "r²SCAN+rVV10_interfaces": {"bottom": {"outermost_cations_to_the_electrode's_first_plane_A": 2.89, "that_plane's_buckling_A": 0.15, "outermost_non-metals'_heights_beyond_those_cations_A": {"O": [0.73, 0.8, 0.83, 0.98]}, "contacts_from_the_film_to_the_electrode": [{"pair": "O–Ru", "per_nm2": 11.0, "shortest_and_mean_A": [1.98, 2.18]}, {"pair": "Zr–Ru", "per_nm2": 17.7, "shortest_and_mean_A": [2.95, 3.44]}, {"pair": "Hf–Ru", "per_nm2": 15.5, "shortest_and_mean_A": [3.01, 3.43]}], "Bader_charge_of_the_electrode's_nearer_half_e_per_nm2": 1.37, "outermost_non-metals'_mean_Bader_charges_e": {"O": -1.24}, "search": "Of 192 structures relaxed on PET-MAD, no other was distinct and low enough to try in DFT."}, "top": {"outermost_cations_to_the_electrode's_first_plane_A": 2.74, "that_plane's_buckling_A": 0.21, "outermost_non-metals'_heights_beyond_those_cations_A": {"O": [-0.48, 0.64, 1.35, 1.51]}, "contacts_from_the_film_to_the_electrode": [{"pair": "O–Ru", "per_nm2": 15.5, "shortest_and_mean_A": [2.03, 2.1]}, {"pair": "Sn–Ru", "per_nm2": 19.9, "shortest_and_mean_A": [2.65, 3.12]}], "Bader_charge_of_the_electrode's_nearer_half_e_per_nm2": 2.47, "outermost_non-metals'_mean_Bader_charges_e": {"O": -1.16}, "search": "PET-MAD relaxed 192 structures, and DFT tried 4. In J/m² over the chosen one they had 0.00, 0.14, 0.01, 0.11 in r²SCAN+rVV10, roughly, and 0.00, 0.04, 0.10, 0.16 on PET-MAD."}}, "r²SCAN+rVV10_structure": {"formula": "O48Hf10Zr10Sn4Ru42", "cell_A": [[-3.486, 6.227, 0.0], [-7.27, 0.0, 0.0], [-1.582, 2.577, 30.794]], "only_these_atoms_are_printed": "those from 0.7 Å inside the outermost cations' planes to 3.7 Å outside", "atoms_x_y_z_A": "Ru -5.80 2.95 -2.95; Ru -7.84 4.69 -2.94; Ru -3.79 1.15 -2.92; Ru -6.31 0.37 -2.91; Ru -1.16 2.00 -2.88; Ru -3.26 3.83 -2.84; Ru -5.31 5.58 -2.80; O -7.82 4.45 -0.98; O -1.07 1.62 -0.83; O -5.64 1.06 -0.80; O -3.29 4.18 -0.73; O -5.46 5.34 -0.44; Hf -3.53 6.19 -0.10; Zr -5.19 3.18 -0.07; Zr -7.34 6.20 -0.02; Hf -8.95 3.23 0.20; O -3.52 2.00 0.52; O -4.99 5.33 14.09; O -8.59 3.67 14.24; Sn -6.76 4.43 14.44; Sn -3.16 4.39 14.75; Sn -1.09 1.42 14.83; Sn -4.88 1.41 14.89; O -6.65 0.12 15.36; O -5.60 3.70 16.07; O -7.43 5.42 16.23; Ru -3.76 3.50 17.33; Ru -4.38 0.85 17.43; Ru -1.74 1.72 17.44; Ru -10.49 6.18 17.48; Ru -5.83 5.23 17.50; Ru -8.54 4.30 17.52; Ru -6.45 2.54 17.54"}}, "polarised_downwards": {"outcome": "It stays polar, with 77% of the bulk's polarisation across its middle, though at a face it became distorted.", "between_the_outermost_cation_planes_A": 14.89, "barriers_at_the_bottom_and_top_eV": {"HSE06's edges on r²SCAN+rVV10's line-up": {"for_electrons": [2.53, 2.91], "for_holes": [3.15, 2.78]}, "r²SCAN+rVV10": {"for_electrons": [2.11, 2.49], "for_holes": [2.42, 2.04]}, "PBEsol": {"for_electrons": [1.82, 2.18], "for_holes": [2.14, 1.78]}, "LDA": {"for_electrons": [1.77, 2.15], "for_holes": [2.14, 1.76]}, "RPBE": {"for_electrons": [1.89, 2.26], "for_holes": [2.18, 1.82]}, "PBEsol_on_a_finer_k-mesh": {"for_electrons": [1.81, 2.18], "for_holes": [2.15, 1.78]}}, "r²SCAN+rVV10_in_the_middle": {"upward_polarisation_of_its_structure_at_no_field_uC_per_cm2": -24.7, "upward_displacement_field_uC_per_cm2": -23.5, "strain_across_the_film_percent": 0.1}, "r²SCAN+rVV10_cation_planes_from_the_bottom": {"height_A": [0.0, 2.93, 5.89, 8.84, 11.81, 14.89], "cations'_offset_above_their_layer's_anions_A": [-0.19, -0.14, -0.14, -0.14, -0.12, -0.2], "that_offset_in_the_bulk_A": [-0.17, -0.17, -0.17, -0.17, -0.17, -0.17], "states_at_the_Fermi_level_per_eV_and_cation": [0.11, 0.0051, 0.00027, 0.00011, 0.0019, 0.033], "nearest_phase_of_each_layer": ["polar downwards, but distorted", "polar downwards", "polar downwards", "polar downwards", "polar downwards", "distorted"], "cations'_mean_Bader_charge_e": [2.54, 2.67, 2.68, 2.68, 2.67, 2.15]}, "r²SCAN+rVV10_interfaces": {"bottom": {"outermost_cations_to_the_electrode's_first_plane_A": 2.84, "that_plane's_buckling_A": 0.16, "outermost_non-metals'_heights_beyond_those_cations_A": {"O": [-0.21, 0.68, 0.79, 0.82]}, "contacts_from_the_film_to_the_electrode": [{"pair": "O–Ru", "per_nm2": 6.6, "shortest_and_mean_A": [2.04, 2.08]}, {"pair": "Zr–Ru", "per_nm2": 17.7, "shortest_and_mean_A": [2.99, 3.43]}, {"pair": "Hf–Ru", "per_nm2": 13.3, "shortest_and_mean_A": [3.03, 3.33]}], "Bader_charge_of_the_electrode's_nearer_half_e_per_nm2": -0.52, "outermost_non-metals'_mean_Bader_charges_e": {"O": -1.27}, "search": "PET-MAD relaxed 192 structures, and DFT tried 4. In J/m² over the chosen one they had 0.00, 0.05, 0.06, 0.30 in r²SCAN+rVV10, roughly, and 0.00, 0.02, 0.09, 0.31 on PET-MAD."}, "top": {"outermost_cations_to_the_electrode's_first_plane_A": 2.86, "that_plane's_buckling_A": 0.21, "outermost_non-metals'_heights_beyond_those_cations_A": {"O": [0.49, 0.72, 1.29, 1.69]}, "contacts_from_the_film_to_the_electrode": [{"pair": "O–Ru", "per_nm2": 15.5, "shortest_and_mean_A": [2.0, 2.11]}, {"pair": "Sn–Ru", "per_nm2": 11.0, "shortest_and_mean_A": [2.67, 3.03]}], "the_film_is_reconstructed_here": "Its atoms under the outermost cations lie up to 0.7 Å from the bulk's sites.", "Bader_charge_of_the_electrode's_nearer_half_e_per_nm2": 3.36, "outermost_non-metals'_mean_Bader_charges_e": {"O": -1.16}, "search": "PET-MAD relaxed 192 structures, and DFT tried 4. In J/m² over the chosen one they had 0.00, 0.01, 0.30, 0.27 in r²SCAN+rVV10, roughly, and 0.00, 0.14, 0.17, 0.22 on PET-MAD."}}, "r²SCAN+rVV10_structure": {"formula": "O48Sn4Hf10Zr10Ru42", "cell_A": [[-3.486, 6.227, 0.0], [-7.27, 0.0, 0.0], [-0.193, 0.509, 31.028]], "only_these_atoms_are_printed": "those from 0.7 Å inside the outermost cations' planes to 3.7 Å outside", "atoms_x_y_z_A": "Ru -8.18 2.20 -2.91; Ru -6.10 0.44 -2.88; Ru -2.89 3.94 -2.86; Ru -5.51 3.04 -2.84; Ru -3.45 1.35 -2.84; Ru -7.63 4.88 -2.81; Ru -4.84 5.85 -2.75; O -5.74 2.85 -0.82; O -7.81 4.60 -0.79; O -4.25 6.10 -0.68; Hf -5.90 4.87 -0.09; Zr -9.71 4.94 -0.06; Zr -7.54 1.96 0.00; Hf -4.06 1.98 0.15; O -2.15 2.73 0.21; O -5.75 0.74 0.55; Sn -5.56 2.86 14.57; Sn -1.86 2.83 14.64; O -5.09 0.92 14.99; Sn -10.42 6.05 15.08; Sn -6.89 6.03 15.26; O -7.35 2.08 15.38; O -8.85 4.58 15.61; O -3.06 2.24 16.17; O -5.58 3.56 16.57; Ru -6.89 2.36 17.63; Ru -6.17 5.20 17.70; Ru -8.85 4.30 17.75; Ru -3.99 3.30 17.75; Ru -3.58 6.03 17.77; Ru -4.76 0.65 17.80; Ru -2.13 1.57 17.84"}}, "run_times": ["r²SCAN+rVV10 relaxation of the film's bulk crystal in VASP (12 atoms): 830 s on 32 vCPUs (AMD EPYC).", "r²SCAN+rVV10, PBEsol, LDA, RPBE, TASK band edges of the film's bulk crystal in VASP (12 atoms): 117 s on 32 vCPUs (AMD EPYC).", "HSE06 band edges of the film's bulk crystal in VASP (12 atoms): 3,415 s on 32 vCPUs (AMD EPYC).", "r²SCAN+rVV10 Berry phases and PBEsol optical permittivity of the film's bulk crystal in VASP (12 atoms): 938 s on 32 vCPUs (AMD EPYC).", "r²SCAN+rVV10 relaxation of an electrode's bulk crystal in VASP (2 atoms): 217 s on 16 vCPUs (AMD EPYC).", "search for an interface's structure with the learned potential PET-MAD, 4 runs (78 atoms): 348 to 550 s each on 32 vCPUs (AMD EPYC).", "first relaxation of a capacitor with the learned potential PET-MAD, 15 runs (90 to 114 atoms): 10 to 34 s each on 8 vCPUs (AMD EPYC, Intel Xeon).", "r²SCAN+rVV10 relaxation of a capacitor in VASP, with steps from PET-MAD, 15 runs (90 to 114 atoms): 1,007 to 2,999 s each on 32 vCPUs (AMD EPYC, Intel Xeon).", "r²SCAN+rVV10 single point of a capacitor in VASP, with Bader charges by critic2, 3 runs (114 atoms): 701 to 1,707 s each on 32 vCPUs (AMD EPYC, Intel Xeon).", "PBEsol, LDA, RPBE single points of a capacitor in VASP, 3 runs (114 atoms): 815 to 1,206 s each on 32 vCPUs (AMD EPYC, Intel Xeon).", "PBEsol single point of a capacitor in VASP, 3 runs (114 atoms): 835 to 1,664 s each on 32 vCPUs (AMD EPYC, Intel Xeon).", "r²SCAN+rVV10 single point of a capacitor with spin in VASP, 3 runs (114 atoms): 1,820 to 2,742 s each on 32 vCPUs (AMD EPYC, Intel Xeon).", "single points of a capacitor in VASP, with no result, 2 runs: 1,627 to 2,006 s each on 32 vCPUs (AMD EPYC).", "r²SCAN+rVV10 band edges and Berry phase of a crystal that repeats the film's middle in VASP, 3 runs (12 atoms): 73 to 98 s each on 32 vCPUs (AMD EPYC, Intel Xeon).", "TASK single point of a capacitor in VASP (114 atoms): 727 s on 32 vCPUs (Intel Xeon)."]}